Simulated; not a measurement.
{"formula": "SrSi2O5", "space_group": "Cmce", "property": "quasiparticle band gap", "method": {"name": "G₀W₀ from r²SCAN, without phonons or spin–orbit coupling, but for the values that name the coupling", "program": "dft", "known_error": "In our tests on 11 crystals to which it gave over 7 eV, G₀W₀ from r²SCAN missed the measured band gap by 0.45 eV on average and by up to 0.9, and was too wide in all five oxides and too narrow in three of four fluorides."}, "notes": ["Those differ slightly, which adds to the error of any difference between the runs, and can by itself fail a check.", "For the gap with spin–orbit coupling, each band edge is moved as the coupling moves it in r²SCAN.", "Excitons absorb light below this gap: by some tens of meV in a covalent semiconductor, by up to several tenths of an eV in an oxide, and by 1 to 4 eV where molecular ions or separate groups, such as NO₂⁻ or VO₄³⁻, hold them.", "The DFT code gives the quasiparticle levels, and our own scripts extrapolate them in plane waves and k-points and interpolate them onto a denser mesh of k-points.", "Coordinates of k are in the reciprocal axes of the conventional cell."], "caution": "Some of these results are doubtful; see the notes after them.", "values": {"band_gap_eV": 7.66, "gap_type": "direct, or nearly so", "valence_top_at": "Γ", "conduction_bottom_at": "Γ", "least_direct_gap_eV": 7.66, "numerical_error_eV": 0.1, "quasiparticle_weight_at_valence_top": 0.81, "quasiparticle_weight_at_conduction_bottom": 0.86, "gap_between_the_same_states_in_r²SCAN_eV": 5.2, "gap_between_the_same_states_with_bare_exchange_eV": 15.4, "band_gap_with_spin_orbit_eV": 7.66, "least_direct_gap_with_spin_orbit_eV": 7.66}, "structure": {"cell": {"a": 5.242, "b": 9.29, "c": 13.467}, "sites": [["Sr", "8f", 0, 0.1591, 0.0836], ["Si", "8f", 0, 0.008, 0.6381], ["Si", "8f", 0, 0.1764, 0.8172], ["O", "8e", 0.25, 0.2515, 0.25], ["O", "8f", 0, 0.0144, 0.7569], ["O", "8f", 0, 0.1626, 0.3977], ["O", "16g", 0.2455, 0.0924, 0.9066]], "relaxed_in": "r²SCAN", "starting_structure": "a measured one from the Crystallography Open Database"}, "ground_state": {"method": "r²SCAN", "program": "dft", "energy_above_hull_meV_per_atom": 117, "band_gap_eV": 5.2, "magnetic_order": "none"}, "notes_on_the_results": {"notes": ["Other k-points, in another valley or along a flat band, lie so near an edge in energy that whether the gap is direct is too close to tell. Taken at face value, the valence band is 0.04 eV lower at a point near k = (0, 0.25, 0.5) than at Γ.", "On 24 k-points, with the screening and the empty bands cut off at 100 eV, G₀W₀'s gap is an unconverged 7.08 eV. Extrapolating the mesh, from 12 and 24 points, changes that by −0.01 eV. Extrapolating the basis, by runs with harder PAW files and cutoffs of up to 260 eV on a coarser mesh, and by a remainder that is fitted to higher cutoffs in small cells, changes it by +0.59 eV. The numerical error is about ±0.10 eV, mostly from the basis.", "Leaving out phonons usually makes so wide a gap wider than the real one, but G₀W₀ itself can fall short here, and the two errors then partly cancel: against measured gaps with the phonons' narrowing removed, G₀W₀ from r²SCAN was 0.3 eV too narrow in MgO and 0.9 in LiF.", "Spin–orbit coupling changes r²SCAN's gap by under 0.02 eV.", "The remaining notes are on the crystal's structure and ground state.", "Learned potentials relaxed some other structures of this formula and put them higher, and DFT didn't calculate them, so one may still be lower."]}, "run_times": {"this_property": ["G₀W₀@r²SCAN quasiparticle energies with their ground state, 2 runs (32 atoms, 841 bands, 100 eV screening cutoff): 22 s (12 k-points) and 40 s (24 k-points) on 16 vCPUs (AMD EPYC).", "G₀W₀@r²SCAN quasiparticle energies with their ground state (32 atoms, 3 k-points, 841 bands, 100 eV screening cutoff): 18 s on 4 vCPUs (AMD EPYC).", "G₀W₀@r²SCAN quasiparticle energies with their ground state (32 atoms, 3 k-points, 897 bands, 105 eV screening cutoff): 3.2 min on 4 vCPUs (AMD EPYC).", "G₀W₀@r²SCAN quasiparticle energies with their ground state (32 atoms, 3 k-points, 1,674 bands, 165 eV screening cutoff): 3.4 min on 16 vCPUs (AMD EPYC).", "G₀W₀@r²SCAN quasiparticle energies with their ground state (32 atoms, 3 k-points, 3,218 bands, 260 eV screening cutoff): 6.5 min on 60 vCPUs (Intel Xeon).", "r²SCAN single point with band energies (32 atoms, 30 k-points, bands at 8 k-points): 15 s on 4 vCPUs (AMD EPYC).", "r²SCAN+SOC single point with band energies (32 atoms, 30 k-points, with a search for the band edges over many further k-points): 33 s on 16 vCPUs (AMD EPYC).", "Together these used 8.1 vCPU-hours."]}}